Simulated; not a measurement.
{"formula": "Ba3Bi2(PO4)4", "space_group": "C2/c", "property": "point defect", "of": {"defect": "O vacancy", "site": ["O", "8f", 0.0651, 0.319, 0.4031]}, "method": {"name": "DD-RSH-CAM supercell at one k-point, with the atoms held where r²SCAN left them after a search in PBEsol, and corrected for its size", "program": "VASP 6.6.1, with our DFT code for the band gap and the permittivities, and pydefect 0.10.1 for the correction", "known_error": "Seven anion vacancies' levels were 0.2 eV from measured ones on average."}, "notes": ["VASP then ran DD-RSH-CAM on seven of the defect's structures and on the perfect cell, with the atoms held. Those are the states that were stable in r²SCAN or might become so, and the hybrid hasn't tested any other charge. The valence-band top is the perfect cell's highest level, moved by r²SCAN's step from its k-point to the true top, and the gap of 7.4 eV is DD-RSH-CAM's by our DFT code. These values leave out spin–orbit coupling, which narrows the ground state's gap by 0.78 eV. DD-RSH-CAM's share of exact exchange falls from 100% at short range to 31% at long range, which is the inverse of the crystal's electronic permittivity, and is half way between at 0.4 Å.", "A charge more negative than −2 would be unusual for this defect, and isn't counted.", "Only the nearest neighbours are listed, so longer bonds may be left out.", "In our tests on nine oxides of Zn, Cd or main-group metals, DD-RSH-CAM's gap was always wider than the measured one, by 0.7 eV on average. So this gap may be too wide, and levels may lie nearer one edge or both than is given.", "The remaining notes are on the crystal's structure and ground state.", "With spin–orbit coupling a gap in r²SCAN is usually too narrow, so it needn't be nearer the real one than the gap without."], "caution": "Some of these results are doubtful; see the notes after them.", "structure": {"cell": {"a": 20.474, "b": 8.804, "c": 8.739, "beta": 109.99}, "sites": [["Ba", "4e", 0, 0.0548, 0.25], ["Ba", "8f", 0.2166, 0.0622, 0.7744], ["Bi", "8f", 0.0812, 0.4418, 0.6843], ["P", "8f", 0.1112, 0.2127, 0.9876], ["P", "8f", 0.1447, 0.3061, 0.4508], ["O", "8f", 0.0651, 0.319, 0.4031], ["O", "8f", 0.0737, 0.0889, 0.0467], ["O", "8f", 0.0795, 0.3736, -0.0034], ["O", "8f", 0.0949, 0.1934, 0.7987], ["O", "8f", 0.1695, 0.4263, 0.3517], ["O", "8f", 0.1733, 0.358, 0.6347], ["O", "8f", 0.1708, 0.1485, 0.4386], ["O", "8f", 0.1896, 0.2079, 0.0731]], "relaxed_in": "r²SCAN", "starting_structure": "a measured one from the Crystallography Open Database"}, "values": {"host_band_gap_eV": 7.4, "stable_charges": null, "transition_levels": [{"charges": "+2/0", "above_valence_band_eV": 4.71, "below_conduction_band_eV": 2.69}, {"charges": "0/-2", "above_valence_band_eV": null, "below_conduction_band_eV": null}]}, "ground_state": {"method": "r²SCAN", "program": "our DFT code", "energy_above_hull_meV_per_atom": 0, "magnetic_order": "none"}, "notes_on_the_results": {"notes": ["Charges from +2 to −4 were calculated, in a supercell of 100 atoms whose images lie 11.1 Å apart. There, at one mean-value k-point, away from Γ, VASP relaxed 16 defect structures with PBEsol, and then, with r²SCAN, the best at each charge that the defect held. A relaxation stops, often at its first step in the second functional, once it is predicted to gain under 4 meV more in the first or 8 meV in the second, and that gain is counted. One that runs out of steps may have up to 50 meV left. The size correction (after Kumagai and Oba) uses a static permittivity of 9 to 26 by axis. Of three sites it is on the one that is lowest at a charge of +2, by 0.00 and 1.18 eV in PBEsol. Its other charges were started only there, and on another site its levels may differ. Of the eight sites that O has, only three were calculated.", "The study in r²SCAN has these doubts. At a charge of −2, but for the move of the conduction-band bottom to HSE06's, electrons are bound hardly more deeply than in the perfect crystal, if at all, and may lie on the host. So that charge isn't counted. At a charge of −4, but for the move of the conduction-band bottom to HSE06's, electrons are bound hardly more deeply than in the perfect crystal, if at all, and may lie on the host. So that charge isn't counted. Whether a charge more negative than 0 is stable isn't known, since that turns on an energy that this method can't give. The hybrid ran only on its structures, so a level beside a charge of −2 and −4 isn't settled here either.", "As the Fermi level rises through the gap, the defect's charge seems to go from +2 to 0, then −2, then −4. (+2/0) lies 4.71 eV above the valence-band top and 2.69 eV below the conduction-band bottom. It takes more than one electron at once (negative U), and there the charge +1 lies 0.34 eV higher. (0/−2) isn't settled, and came out 5.55 eV above the valence-band top and 1.85 eV below the conduction-band bottom. It takes more than one electron at once, but there the charge −1 lies 0.09 eV higher, so near that a negative U isn't shown. (−2/−4) isn't settled, and came out 5.56 eV above the valence-band top and 1.84 eV below the conduction-band bottom. It takes more than one electron at once (negative U), and there the charge −3 lies 0.27 eV higher.", "Counting from the valence-band top, the study from r²SCAN's energies, in HSE06's gap of 5.5 eV, has (+2/0) at 3.08 eV; (0/−2) at 4.30 eV; (−2/−4) at 4.39 eV. That puts (+2/0) 2.45 eV, (0/−2) 1.23 eV and (−2/−4) 1.14 eV below HSE06's conduction-band bottom. Not all of that study's levels are settled.", "At a charge of +2, one O atom nearby moves 1.2 Å towards the site, and then has 2 P at 1.62 to 1.66 Å, while one other O atom moves 1.1 Å towards the site. At a charge of 0, its nearest P (at first 1.54 Å away) moves about 0.2 Å inwards. At a charge of −2, its nearest P (at first 1.54 Å away) moves by under 0.05 Å on average. At a charge of −4, its nearest P (at first 1.54 Å away) moves about 0.1 Å inwards.", "At a charge of −3, DD-RSH-CAM leaves a force of 1.4 eV/Å, net of any in the perfect cell, on an atom of a localised state that misses being stable by 0.27 eV, so that state might gain up to some tenths of an eV by relaxing.", "At a charge of −4 the defect has more electrons than its kind usually holds. The extra electrons may be trapped on the host's atoms beside it, and no run shows whether they would be lower if trapped far away.", "The remaining notes are on the crystal's structure and ground state.", "The ground state's band edges weren't searched for again with spin–orbit coupling, so its gap with that may be too wide.", "Without spin–orbit coupling, a wide gap in r²SCAN of an oxide of Bi is typically within about 10% of the measured edge of absorption."]}, "run_times": {"this_property": ["Our DFT code, r²SCAN DFPT permittivity and Born charges with their ground state (50 atoms, 16 k-points, further k-points of its own for the field's response): 57 s on 16 vCPUs (AMD EPYC).", "Our DFT code, RPA@r²SCAN dielectric matrix at one q-point with its ground state (50 atoms, 1 k-point, 3,088 empty bands, 100 eV screening cutoff): 3.9 min on 16 vCPUs (Intel Xeon).", "Our DFT code, DD-RSH-CAM single point (50 atoms, 9 k-points): 4.3 min on 16 vCPUs (Intel Xeon).", "Our DFT code, DD-RSH-CAM's screened stand-in single point with band energies (50 atoms, 9 k-points, bands at 2 k-points): 11 min on 16 vCPUs (Intel Xeon).", "Our DFT code, r²SCAN single point (50 atoms, 16 k-points): 9 s on 16 vCPUs (AMD EPYC).", "Our DFT code, HSE06 single point with band energies (50 atoms, 9 k-points, bands at 2 k-points): 3.1 min on 16 vCPUs (AMD EPYC).", "Our DFT code, r²SCAN single point with band energies (50 atoms, 32 k-points, bands at 4 k-points): 10 s on 16 vCPUs (AMD EPYC).", "Our DFT code, r²SCAN DFPT Γ-point phonons, permittivity and Born charges with their ground state (50 atoms, 16 k-points, further k-points of its own for the field's response): 2.1 min on 16 vCPUs (AMD EPYC).", "pydefect, finite-size charge corrections, 26 runs: 2 to 5 s each on 4 vCPUs, summing to 59 s.", "Its runs, timed or not, include those on the perfect crystal, and the semilocal search for the defect's structures."]}}